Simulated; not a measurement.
{"formula": "SrFeCmHfO6", "space_group": "F-43m", "property": "magnetocrystalline anisotropy and orbital moments", "method": {"name": "r²SCAN with spin–orbit coupling, in the projected form, self-consistently", "program": "dft", "known_error": "On insulators with first-row d³ or high-spin d⁵ ions in our tests, it missed the measured anisotropy by up to 0.35 meV per magnetic atom. On eight of those in the DFT code, second variation missed by up to 0.13 meV, which was half of that crystal's measured value, and gave the wrong sign for one with a tiny anisotropy. r²SCAN has no unique form for spins that can tilt. On 60 random magnets with small cells, in the DFT code but with older PAW data and coarser k-meshes, the spin–orbit part in its multicollinear form, which we trust less, differed from the projected form's by a median of 21%, and had the other sign for 6."}, "notes": ["The anisotropy is for 0 K, and includes the dipolar energy.", "The remaining notes are on the crystal's structure and ground state.", "Nearly all the compounds of Cm from which the hull is built are copies of like elements' compounds, so a missing competing phase is likelier than usual.", "In our tests on oxides, the gap in r²SCAN with a U missed measured ones by 0.5 eV on average, and was about as often too wide as too narrow.", "With spin–orbit coupling a gap in r²SCAN+U is usually too narrow, so it needn't be nearer the real one than the gap without.", "r²SCAN+U can choose the wrong magnetic order, or give one to a crystal that really has none."], "values": {"anisotropy_constant_MJ_per_m3": 0.2, "anisotropy_energy_meV_per_magnetic_atom": 0.079, "easy_axis": "[1 −1 1]", "direction_is_clear_of_the_known_error": false}, "structure": {"cell": {"a": 8.01}, "sites": [["Sr", "4a", 0, 0, 0], ["Fe", "4c", 0.25, 0.25, 0.25], ["Cm", "4b", 0.5, 0.5, 0.5], ["Hf", "4d", 0.75, 0.75, 0.75], ["O", "24g", 0.0037, 0.25, 0.25]], "relaxed_in": "r²SCAN+U (U = 2.5 eV on Fe)", "starting_structure": "a guess, made by putting other elements into another crystal's structure, with its cell estimated from like compounds, by learned potentials and a fit to DFT's volumes"}, "ground_state": {"method": "r²SCAN+U", "program": "dft", "energy_above_hull_meV_per_atom": 177, "magnetic_order": "antiferromagnetic", "kind_of_order_is_decided_in_this_method": false}, "notes_on_the_results": {"notes": ["In the calculated order, spins are opposed in 3/4 of the Cm–Fe pairs at 3.47 Å. The real crystal's pattern can be another.", "The anisotropy is from self-consistent runs with spin–orbit coupling, which is too strong in a 5f shell for second variation. In r²SCAN, without the coupling, the spin moments within atomic spheres are Fe ±3.92, Cm ±6.77, O ±0.10 μB. This calculation leaves out the U, so its moments and gap differ from the ground state's. The magnetic atoms are taken to be those of Fe and Cm. Without spin–orbit coupling, and on a rough k-mesh, the gap is about 1.7 eV. With the coupling, the narrowest in the self-consistent runs is 1.66 eV.", "The easy axis comes out as [1 −1 1]. Spins at right angles to it, along [110], cost 0.079 meV per magnetic atom more, so K = 0.198 MJ/m³, to within about 0.005 from the k-points. K is less than semilocal functionals can miss by for half-filled f shells, so which direction is easier isn't settled. The order has less symmetry than the crystal, and this is for the domain whose spins are reversed by the shortest step along [101] and kept by that along [011].", "The half-filled 5f shell's orbital moment isn't found here, so no magnetisation, anisotropy field or hardness is given. None of our tests had such a shell.", "The dipolar part is summed over the spin density of the run without spin–orbit coupling. It leaves out each atom's field on itself, taking an atom to be all the points that lie nearest to it.", "In its projected form, r²SCAN sees the spin density only along the direction that is being tested, so a tilt of the spins away from that direction has no exchange field.", "The finest k-mesh has 108 points, with a smearing of 0.05 eV. The directions are compared by their free energies at that smearing. The PAW data and the cutoff, of 594 eV, are the defaults of the DFT code."]}, "run_times": {"this_property": ["r²SCAN single point (20 atoms, 32 k-points, spin-polarised): 10 s on 16 vCPUs (Intel Xeon).", "NumPy and SciPy, dipolar sum over the spin density: 7 s on 16 vCPUs (Intel Xeon).", "r²SCAN single point with force-theorem magnetic anisotropy, continued from the converged state (20 atoms, 32 k-points, spin-polarised): 28 s on 16 vCPUs (Intel Xeon).", "r²SCAN+SOC single point, 4 runs (20 atoms, non-collinear): from 20 s (32 k-points) to 74 s (108 k-points) on 16 vCPUs (Intel Xeon), summing to 2.6 min.", "Together these used 54 vCPU-minutes."]}}